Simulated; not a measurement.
{"material": "amorphous SiO₂/largely crystalline HfO₂ with an oxide layer of 50% W and 50% Zr", "family": "dipole layers between amorphous silica and largely crystalline hafnia", "design": {"dopant": "W", "codopant": "Zr", "share": 50}, "added_cations_1e14_per_cm2": {"W": 3.63, "Zr": 3.63}, "method": "Learned potentials made this structure. NEP89 quenched the two films, and PET-MAD relaxed them, and then, with every mass set to 25 u, melted the middle of the stack at 5000 K, held it at 3200 K for 4.5 ps, cooled it to 1400 K in 9 ps and then to 100 K, and relaxed it. r²SCAN at 500 eV (PAW, Γ point, dipole correction) then relaxed it for up to 12 steps, towards 0.12 eV/Å. Atoms tagged 0 stayed where the potentials put them, and those tagged 2 moved as one body. The undoped stacks' and crystalline oxides' values were calculated beforehand in the DFT code, with the same PAW files. A threshold shift is the vacuum step of a blank, which is the same stack with a layer of HfO₂, less this stack's.", "check_against_measurements": "This method missed its check: for six elements, differences between mean shifts were 0.32 V off, where 0.25 was allowed and predicting no change gives 0.44. That supports a large change's direction, and not its size. The other quantities are unchecked. No measured shift was compared for W. No measured shift was compared for Zr.", "limits": "There is no silicon channel, gate metal or fixed charge, and the layer was put at the interface by hand. The potentials have no explicit long-range electrostatics. PET-MAD's energies favour large dipoles more than r²SCAN's do, so it probably exaggerates differences between layers. The slab's free faces can set its gap. The melt's height is fixed by an assumed volume for each oxide, which the added thickness mostly repeats.", "note": "This is one small glass. Its step scatters from glass to glass by 0.6 to 1.2 V, depending on the layer, so only the mean of many is a prediction. A state's shares are as the DFT code divides it among the atoms, and another division would give other shares.", "zero_of_the_shifts": "The blank only adds HfO₂ to HfO₂, which should shift nothing, yet its vacuum step lies 0.26 ± 0.05 V from that of the stack with no layer, for an unknown cause. So the zero of these shifts is unsure by about that much, and those from the blank were mostly more negative than the measured ones. This layer's mean shift is negative from the blank and positive from the stack with no layer, so the calculation doesn't show which way it moves a threshold.", "threshold_shift_of_all_cells_V": {"mean": -0.053, "standard_error": 0.065, "cells": 128, "mean_from_the_stack_with_no_layer": 0.211}, "r2SCAN": {"vacuum_step_hafnia_less_silica_eV": -2.394, "slab_gap_eV": 2.756, "highest_filled_state_shares": {"Si": 0.04, "O": 0.96, "Hf": 0.0, "W": 0.0, "Zr": 0.0}, "lowest_empty_state_shares": {"Si": 0.0, "O": 0.36, "Hf": 0.01, "W": 0.58, "Zr": 0.05}, "threshold_shift_V": 0.868, "largest_force_left_eV_per_angstrom": 0.074, "dopants": {"W": {"effective_coordination_number": 4.08, "oxygen_bond_angstrom": 1.789, "share_of_its_oxygens_on_Si": 0.06, "share_of_its_oxygens_on_Hf": 0.38}, "Zr": {"effective_coordination_number": 5.54, "oxygen_bond_angstrom": 2.097, "share_of_its_oxygens_on_Si": 0.32, "share_of_its_oxygens_on_Hf": 0.48}}, "Si_O_Si_bridges": 44, "oxygens_on_one_Si": 8, "O_O_bonds": 0}, "structure_from_the_learned_potentials": {"cell_angstrom": [10.5, 10.5, 30.0], "elements": "Si Si O O Si O Si O Si Si O O O O O O Si O O Si O O Si O O O O O Si O O O O Si O O Si Si O O Si O Si Si O O Si Si O O O O O O Si O O O O O O O Si O O Si O Si Si O O Si O O O Hf Hf O Hf Hf O Hf Hf O O O O O O Hf O O O O O O O O O Hf Hf O O O Hf Hf O O O Hf O O O O Hf O Hf O O Hf Hf O Hf Hf Hf Hf O O O O O Hf O Hf O O O O O Hf O O O Hf O O W O W O O O O O Zr O O O O O O Zr Zr O O O O W O Zr O W", "tags": "1010111100011110001000011011000000011001111000111010100111000110000100011122122211121221221112212221211211121222212111221211212111222211212111221111111111111111111111111111", "positions_angstrom": [[0.899, 3.805, 12.016], [3.743, 7.962, 6.19], [9.16, 7.086, 13.247], [6.683, 7.696, 8.085], [9.178, 6.093, 11.94], [1.208, 7.815, 9.509], [1.7, 8.677, 13.732], [2.717, 5.628, 9.258], [7.82, 4.75, 7.243], [2.595, 2.684, 7.52], [5.491, 1.182, 6.357], [2.505, 4.2, 12.031], [5.004, 5.254, 12.505], [1.408, 9.997, 14.724], [3.849, 1.225, 10.463], [7.615, 5.301, 8.762], [2.109, 6.927, 8.5], [10.08, 1.79, 8.356], [6.0, 6.776, 10.464], [6.416, 6.373, 8.97], [4.412, 10.348, 8.319], [3.906, 3.559, 7.839], [4.159, 0.345, 6.782], [9.228, 8.202, 15.732], [3.223, 8.191, 13.784], [9.396, 4.462, 7.08], [4.692, 2.603, 12.493], [5.91, 0.304, 11.002], [6.806, 7.455, 6.474], [1.114, 6.364, 7.368], [6.284, 1.548, 8.853], [2.072, 2.208, 8.956], [2.573, 7.153, 5.338], [4.028, 4.717, 8.96], [5.128, 5.672, 8.307], [0.368, 3.274, 10.561], [10.086, 8.041, 9.649], [6.64, 1.864, 7.288], [7.368, 5.939, 6.218], [0.067, 3.165, 18.657], [0.083, 10.175, 11.663], [10.384, 5.058, 12.281], [9.844, 7.098, 14.698], [9.496, 8.738, 6.546], [3.752, 9.564, 5.89], [1.523, 3.654, 6.846], [4.685, 1.074, 11.878], [0.633, 1.975, 9.621], [4.517, 4.034, 10.315], [0.493, 5.216, 5.15], [7.641, 5.561, 11.94], [6.892, 3.44, 7.01], [0.719, 2.712, 13.197], [9.544, 8.254, 8.107], [1.056, 6.641, 5.776], [9.463, 6.784, 10.489], [9.707, 9.297, 10.599], [0.759, 0.745, 10.65], [3.296, 7.754, 7.755], [2.926, 1.389, 6.629], [8.011, 1.134, 6.89], [9.885, 0.369, 12.945], [4.125, 4.017, 11.883], [10.473, 7.84, 5.593], [5.292, 7.533, 5.858], [9.605, 1.288, 6.862], [10.063, 10.273, 6.48], [5.124, 0.663, 9.569], [0.107, 3.94, 6.142], [7.954, 8.522, 6.003], [10.096, 2.412, 5.754], [6.177, 6.31, 12.015], [8.493, 7.607, 18.887], [6.983, 1.909, 17.198], [1.943, 4.009, 23.033], [8.663, 0.508, 24.414], [7.023, 2.206, 19.41], [4.661, 7.513, 22.839], [3.416, 0.51, 24.424], [6.077, 2.259, 23.314], [3.317, 9.407, 20.885], [9.618, 7.476, 20.78], [9.478, 4.2, 17.166], [9.914, 4.012, 22.828], [0.548, 2.308, 21.108], [9.912, 0.511, 22.832], [4.712, 2.263, 24.791], [5.854, 9.222, 21.169], [4.662, 0.514, 22.836], [0.83, 5.76, 23.314], [2.831, 0.184, 18.313], [2.155, 4.083, 15.173], [8.276, 0.54, 19.223], [9.911, 7.511, 22.829], [1.942, 7.512, 23.034], [2.438, 4.041, 19.624], [9.96, 2.262, 24.788], [7.52, 9.261, 24.838], [7.52, 5.756, 24.843], [7.108, 9.277, 19.45], [6.077, 9.26, 23.316], [2.64, 5.645, 17.434], [0.57, 0.433, 19.296], [2.269, 2.26, 24.85], [1.865, 5.959, 19.446], [9.67, 0.554, 20.734], [3.343, 5.842, 20.939], [2.27, 9.26, 24.849], [8.222, 3.934, 18.919], [3.414, 7.51, 24.426], [7.192, 0.51, 23.023], [4.662, 4.017, 22.839], [1.942, 0.51, 23.036], [0.568, 9.276, 21.237], [0.829, 2.26, 23.318], [5.784, 2.27, 21.157], [6.966, 5.675, 19.477], [5.813, 5.761, 21.176], [9.961, 9.256, 24.789], [8.666, 7.506, 24.415], [9.745, 3.9, 20.562], [7.519, 2.257, 24.837], [4.564, 0.495, 20.785], [4.478, 7.538, 20.7], [0.828, 9.259, 23.317], [1.804, 9.273, 19.561], [7.192, 4.01, 23.024], [3.042, 7.617, 19.204], [8.482, 2.349, 20.907], [6.351, 0.007, 14.922], [7.189, 7.508, 23.03], [3.414, 4.01, 24.425], [9.961, 5.757, 24.786], [8.665, 4.007, 24.413], [0.542, 5.719, 21.082], [7.163, 9.45, 17.362], [4.712, 5.761, 24.8], [8.54, 9.206, 20.922], [2.269, 5.76, 24.845], [4.235, 3.97, 20.727], [8.514, 5.714, 20.773], [5.635, 4.044, 19.242], [4.714, 9.262, 24.795], [6.075, 5.758, 23.322], [9.865, 5.882, 15.85], [0.514, 7.705, 19.328], [2.237, 10.217, 16.542], [1.202, 8.864, 17.255], [6.326, 5.887, 15.837], [9.027, 0.461, 15.723], [3.293, 1.994, 20.5], [5.999, 7.652, 12.911], [5.778, 0.464, 19.23], [3.806, 9.806, 15.878], [5.0, 8.977, 14.03], [7.42, 5.633, 17.274], [5.921, 7.464, 19.235], [0.901, 7.444, 14.415], [4.954, 4.638, 15.831], [1.209, 9.134, 12.268], [1.432, 1.322, 16.327], [1.784, 2.136, 19.047], [0.076, 1.46, 14.555], [5.72, 7.528, 15.652], [3.177, 2.821, 17.48], [0.037, 5.62, 18.229], [7.326, 5.452, 14.544], [7.374, 0.37, 16.315], [4.313, 0.064, 13.047], [9.954, 7.45, 17.456], [9.752, 2.964, 15.736], [3.228, 4.279, 16.475]]}, "structure_after_r2SCAN": {"cell_angstrom": [10.5, 10.5, 30.0], "elements": "Si Si O O Si O Si O Si Si O O O O O O Si O O Si O O Si O O O O O Si O O O O Si O O Si Si O O Si O Si Si O O Si Si O O O O O O Si O O O O O O O Si O O Si O Si Si O O Si O O O Hf Hf O Hf Hf O Hf Hf O O O O O O Hf O O O O O O O O O Hf Hf O O O Hf Hf O O O Hf O O O O Hf O Hf O O Hf Hf O Hf Hf Hf Hf O O O O O Hf O Hf O O O O O Hf O O O Hf O O W O W O O O O O Zr O O O O O O Zr Zr O O O O W O Zr O W", "tags": "1010111100011110001000011011000000011001111000111010100111000110000100011122122211121221221112212221211211121222212111221211212111222211212111221111111111111111111111111111", "positions_angstrom": [[0.978, 3.734, 11.997], [3.743, 7.962, 6.19], [9.259, 7.05, 13.106], [6.683, 7.696, 8.085], [9.258, 5.997, 11.846], [1.23, 7.842, 9.495], [1.851, 8.559, 13.577], [2.718, 5.626, 9.266], [7.82, 4.75, 7.243], [2.595, 2.684, 7.52], [5.491, 1.182, 6.357], [2.573, 4.164, 12.013], [5.097, 5.191, 12.506], [1.601, 9.859, 14.618], [3.863, 1.21, 10.476], [7.615, 5.301, 8.762], [2.109, 6.927, 8.5], [10.08, 1.79, 8.356], [6.021, 6.756, 10.47], [6.416, 6.373, 8.97], [4.412, 10.348, 8.319], [3.906, 3.559, 7.839], [4.159, 0.345, 6.782], [9.438, 8.1, 15.599], [3.374, 8.074, 13.602], [9.396, 4.462, 7.08], [4.752, 2.561, 12.481], [5.926, 0.257, 10.974], [6.806, 7.455, 6.474], [1.114, 6.364, 7.368], [6.284, 1.548, 8.853], [2.072, 2.208, 8.956], [2.573, 7.153, 5.338], [4.028, 4.717, 8.96], [5.128, 5.672, 8.307], [0.388, 3.2, 10.575], [10.104, 7.988, 9.619], [6.64, 1.864, 7.288], [7.368, 5.939, 6.218], [0.259, 2.997, 18.494], [0.142, 10.076, 11.602], [10.448, 4.972, 12.28], [9.987, 6.994, 14.53], [9.496, 8.738, 6.546], [3.752, 9.564, 5.89], [1.523, 3.654, 6.846], [4.726, 1.028, 11.871], [0.64, 1.929, 9.603], [4.556, 4.022, 10.299], [0.493, 5.216, 5.15], [7.721, 5.465, 11.844], [6.892, 3.44, 7.01], [0.862, 2.6, 13.145], [9.544, 8.254, 8.107], [1.056, 6.641, 5.776], [9.556, 6.66, 10.394], [9.689, 9.182, 10.634], [0.757, 0.647, 10.561], [3.296, 7.754, 7.755], [2.926, 1.389, 6.629], [8.011, 1.134, 6.89], [9.988, 0.254, 12.913], [4.192, 3.976, 11.866], [10.473, 7.84, 5.593], [5.292, 7.533, 5.858], [9.605, 1.288, 6.862], [10.063, 10.273, 6.48], [5.128, 0.655, 9.56], [0.107, 3.94, 6.142], [7.954, 8.522, 6.003], [10.096, 2.412, 5.754], [6.272, 6.228, 11.981], [8.698, 7.383, 18.718], [7.153, 1.716, 17.051], [2.14, 3.786, 22.844], [8.859, 0.285, 24.226], [7.212, 1.994, 19.221], [4.858, 7.291, 22.65], [3.613, 0.287, 24.235], [6.274, 2.037, 23.125], [3.512, 9.186, 20.726], [9.82, 7.257, 20.592], [9.652, 4.054, 17.003], [10.11, 3.789, 22.639], [0.74, 2.086, 20.927], [10.109, 0.288, 22.643], [4.909, 2.041, 24.602], [6.051, 9.011, 20.985], [4.858, 0.291, 22.647], [1.026, 5.537, 23.125], [3.044, -0.024, 18.189], [2.325, 3.835, 15.116], [8.478, 0.323, 19.032], [10.108, 7.288, 22.64], [2.139, 7.289, 22.845], [2.622, 3.819, 19.463], [10.157, 2.04, 24.599], [7.717, 9.038, 24.649], [7.716, 5.533, 24.654], [7.3, 9.06, 19.269], [6.274, 9.037, 23.127], [3.024, 5.393, 17.324], [0.754, 0.214, 19.117], [2.466, 2.038, 24.661], [2.081, 5.742, 19.24], [9.855, 0.338, 20.544], [3.55, 5.623, 20.746], [2.467, 9.038, 24.66], [8.414, 3.741, 18.745], [3.611, 7.288, 24.237], [7.388, 0.287, 22.834], [4.859, 3.795, 22.65], [2.138, 0.288, 22.847], [0.762, 9.053, 21.055], [1.026, 2.037, 23.129], [5.975, 2.047, 20.969], [7.158, 5.459, 19.3], [6.014, 5.538, 20.997], [10.158, 9.034, 24.6], [8.862, 7.284, 24.226], [9.941, 3.683, 20.386], [7.715, 2.035, 24.648], [4.747, 0.28, 20.594], [4.675, 7.32, 20.515], [1.025, 9.037, 23.128], [2.003, 9.058, 19.401], [7.389, 3.787, 22.835], [3.243, 7.414, 19.031], [8.673, 2.131, 20.715], [6.552, -0.132, 14.755], [7.385, 7.285, 22.842], [3.611, 3.787, 24.236], [10.157, 5.535, 24.596], [8.862, 3.785, 24.224], [0.74, 5.493, 20.884], [7.336, 9.235, 17.189], [4.908, 5.538, 24.611], [8.735, 8.989, 20.739], [2.465, 5.538, 24.656], [4.425, 3.744, 20.539], [8.713, 5.5, 20.591], [5.819, 3.83, 19.054], [4.91, 9.04, 24.606], [6.271, 5.535, 23.133], [9.978, 5.757, 15.661], [0.716, 7.487, 19.152], [2.419, 10.047, 16.424], [1.426, 8.65, 17.089], [6.464, 5.715, 15.678], [9.226, 0.292, 15.636], [3.477, 1.775, 20.33], [6.172, 7.565, 12.893], [5.978, 0.244, 19.052], [4.0, 9.645, 15.77], [5.127, 8.884, 13.946], [7.572, 5.45, 17.108], [6.12, 7.25, 19.063], [1.048, 7.313, 14.234], [5.203, 4.345, 15.622], [1.325, 9.07, 12.151], [1.578, 1.154, 16.295], [1.961, 1.931, 18.869], [0.251, 1.312, 14.476], [5.762, 7.323, 15.572], [3.448, 2.568, 17.369], [0.332, 5.436, 17.957], [7.499, 5.422, 14.378], [7.559, 0.18, 16.174], [4.379, 0.014, 13.046], [10.155, 7.279, 17.275], [9.886, 2.799, 15.607], [3.5, 4.006, 16.336]]}, "run_times": ["melt and quench of 2 cells with the learned potential PET-MAD, 64 runs (172 atoms): 2,809 to 6,011 s each on 4 vCPUs (AMD EPYC, Intel Xeon).", "r²SCAN relaxation, 128 runs (172 atoms): 131 to 934 s each on 16 vCPUs (AMD EPYC, Intel Xeon).", "HSE06 single point, 4 runs (172 atoms): 763 to 1,164 s each on 16 vCPUs (Intel Xeon)."]}